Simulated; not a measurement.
{"formula": "Fe2Pt2O7", "space_group": "Fd-3m", "property": "Bader charges", "method": {"name": "r²SCAN+U (U = 2.5 eV on Fe), with Bader's analysis of the density", "program": "our DFT code", "known_error": "In our tests on over 100 crystals, our DFT code's and VASP's mean charges of an element differed by 0.01 e in the median, and by about 0.3 e at most, in perchlorates, where our DFT code's match a calculation with all the electrons."}, "notes": ["Sites are numbered by element in the order of the structure's list, and are given only where an element's atoms differ by 0.05 e or more.", "A Bader charge is not an oxidation state: in a salt it's usually smaller, and in an alloy it also counts how the atoms share the space.", "Our own script averages the atoms' charges, and gives any maximum of the density on a bond between two like atoms of a non-metal or metalloid to those atoms.", "The values leave out spin–orbit coupling.", "The remaining notes are on the crystal's structure and ground state.", "In our tests on oxides, the gap in r²SCAN with a U missed measured ones by 0.5 eV on average, and was about as often too wide as too narrow.", "r²SCAN+U can choose the wrong magnetic order, or give one to a crystal that really has none."], "values": {"mean_charges_e": {"Fe": 1.93, "Pt": 1.64, "O": -1.02}, "charges_of_unlike_sites_e": {"O1": -1.24, "O2": -0.98}, "mean_basin_volumes_Å3": {"Fe": 8.2, "Pt": 12.7, "O": 10.4}}, "structure": {"origin_choice": 2, "cell": {"a": 9.713}, "sites": [["Fe", "16c", 0, 0, 0], ["Pt", "16d", 0.5, 0.5, 0.5], ["O", "8a", 0.125, 0.125, 0.125], ["O", "48f", 0.3978, 0.125, 0.125]], "relaxed_in": "r²SCAN+U (U = 2.5 eV on Fe)", "starting_structure": "a calculated one from the Alexandria database"}, "ground_state": {"method": "r²SCAN+U", "program": "our DFT code", "energy_above_hull_meV_per_atom": 54, "magnetic_order": "antiferromagnetic"}, "run_times": {"this_property": ["Our DFT code, r²SCAN+U single point with Bader charges (22 atoms, 6×6×6 k-mesh, spin-polarised): 34 s on 16 vCPUs (AMD EPYC)."]}}